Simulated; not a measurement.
{"formula": "Cu3SeS2", "space_group": "Cmcm", "property": "orbital make-up of the electronic states", "method": {"name": "r²SCAN, with Löwdin's projections of the states", "program": "our DFT code", "known_error": "In our tests on 61 crystals, our DFT code and VASP agreed within 0.05 eV on a centre and 1 point on a share nine times in ten, but another choice of orbitals often changes a share by 10 to 60% of itself, and typically moves a centre by 0.1 eV, or by 0.3 for an early metal's d and 0.7 for a metal's p."}, "notes": ["Our DFT code projects the states on free atoms' orbitals, made orthogonal by Löwdin's method, and our own script averages over energy, so counts and shares are approximate.", "A shell's centre is the mean energy of the middle 80% of its filled states, over all its element's atoms, and its marks are the means around their 10% and 90% points. Its count includes its share of the bonds, so a formally empty shell has one too.", "Energies are from the Fermi level, and states are counted down to −12 eV, or −17 for Se 4p and S 3p. A shell may have gaps between its marks, so its centre is a mean and needn't be a level. Weight in a distant band can pull a mark far out, and the centre too.", "Densities of states are of both spins, and are converged to about 5%, except beside narrow peaks and in dips. Those at the Fermi level are averaged over about 0.1 eV, so beside a steep edge they take in its tail.", "The rest of the states lies in shells that aren't named, such as most elements' outer s, or in no orbital, as between the atoms. Most metals' empty p shells aren't projected on, so their neighbours' counts and shares take in part of that weight.", "These states are calculated without spin–orbit coupling, which would split Se 4p."], "structure": {"cell": {"a": 3.843, "b": 6.766, "c": 16.58}, "sites": [["Cu", "4c", 0, 0.1086, 0.25], ["Cu", "8f", 0, 0.1595, 0.6014], ["Se", "4c", 0, 0.7791, 0.25], ["S", "8f", 0, 0.4935, 0.5638]], "relaxed_in": "r²SCAN", "starting_structure": "a calculated one from the Open Quantum Materials Database"}, "values": {"filled_shells": {"Cu 3d": {"electrons_per_atom": 9.7, "centre_eV": -2.29, "lower_mark_eV": -4.1, "upper_mark_eV": -1.1}, "Se 4p": {"electrons_per_atom": 4.9, "centre_eV": -3.88, "lower_mark_eV": -5.9, "upper_mark_eV": -0.6}, "S 3p": {"electrons_per_atom": 4.5, "centre_eV": -4.52, "lower_mark_eV": -7.1, "upper_mark_eV": -0.9}}, "states_at_the_fermi_level_per_eV_per_atom": 0.28, "mean_states_per_eV_per_atom_in_ranges_from_the_fermi_level": {"−1.5 to 0 eV": 0.85, "−0.3 to 0 eV": 0.38, "0 to 0.3 eV": 0.25, "0 to 1.5 eV": 0.12}, "shares_at_the_fermi_level_percent": {"Cu 3d": 42, "S 3p": 33, "Se 4p": 19, "the rest": 6}, "states_at_the_fermi_level_per_eV_per_atom_of_its_element": {"Cu 3d": 0.23, "Se 4p": 0.32, "S 3p": 0.28}}, "ground_state": {"method": "r²SCAN", "program": "our DFT code", "energy_above_hull_meV_per_atom": 68, "magnetic_order": "none"}, "notes_on_the_results": {"notes": ["Within 1.5 eV of the Fermi level the density of states, per eV and atom and averaged over about 0.1 eV, is highest (1.49) at the lower end of that range. Within 1.5 eV of the Fermi level it is lowest (0.004) at +1.15 eV."]}, "run_times": {"this_property": ["Our DFT code, r²SCAN single point with density of states (12 atoms, 363 k-points, 1,600-point k-mesh for the density of states): 37 s on 16 vCPUs (AMD EPYC)."]}}